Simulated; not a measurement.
{"formula": "La3Pd2Zn2Si4", "space_group": "Immm", "property": "optical response and colour of a metal", "method": {"name": "r²SCAN", "program": "dft", "known_error": "In our tests on 21 metals, its reflectance near 633 nm missed the measured one by 4 percentage points in the median, but by 19 to 28 in copper, TiN and AuAl₂, and in an earlier test by 38 in VN."}, "notes": ["The spectrum is that of independent particles, without local fields or spin–orbit coupling. The free electrons' damping isn't calculated, but taken as 0.1 eV. The transitions between bands are smeared by 0.1 eV, and their lifetimes, which would smooth peaks and dips, are left out.", "A reflectance is a flat surface's at normal incidence, and the colour is that of its mirror reflection in daylight. They and ε are means over polarisations. The film is free-standing and has that mean ε, and the sunlight is AM1.5G. The sphere is far smaller than the wavelength, and a value for a range is a mean over photon energy. The dip is the lowest clear local minimum from 390 to 750 nm, and its place is only rough.", "r²SCAN misplaces the f levels of La, so the transitions from or to them are unreliable.", "The lowest plasmon is taken as the first energy at which ε₁ rises through zero with an ε₂ under 2, or under 5 if that zero is sharp. The strongest peak of energy loss can lie far higher. Over 8 eV ε₁ often grazes zero, so the plasmon can be many eV wide, and another zero could have counted. Its energy hasn't been tested against measurement."], "structure": {"cell": {"a": 4.218, "b": 4.379, "c": 24.452}, "sites": [["La", "2a", 0, 0, 0], ["La", "4j", 0.5, 0, 0.1491], ["Pd", "4i", 0, 0, 0.25], ["Zn", "4j", 0.5, 0, 0.4021], ["Si", "4i", 0, 0, 0.4513], ["Si", "4j", 0.5, 0, 0.302]], "relaxed_in": "r²SCAN", "starting_structure": "a calculated one from the Open Quantum Materials Database"}, "values": {"unscreened_plasma_energy_of_free_electrons_eV": 3.39, "least_unscreened_plasma_energy_over_polarisations_eV": 2.83, "polarisation_of_plasmon_and_onset": "along a", "lowest_plasmon_eV": 13.8, "interband_onset_eV": null, "reflectance_percent": {"450 nm": 44, "550 nm": 46, "633 nm": 46, "650 nm": 46}, "permittivity_at_633_nm": {"ε1": 1.9, "ε2": 14}, "dip_in_reflectance": {"wavelength_nm": 390, "reflectance_percent": 36}, "interband_ε2": {"0.5 eV": 68, "0.75 eV": 36, "1 eV": 18, "1.25 eV": 14, "1.5 eV": 15, "2 eV": 14, "3 eV": 8.9, "5 eV": 8.2}, "colour_CIELAB": {"L*": 73, "a*": -2, "b*": 2, "C*": 3}, "sunlight_absorbed_by_an_opaque_piece_percent": 48, "daylight_through_a_10_nm_film_percent": 32, "width_of_hyperbolic_range_eV": 0.0, "absorption_of_a_small_sphere_in_water_um2_per_um3": {"400 to 700 nm": 19, "700 to 1350 nm": 8.1}, "mean_interband_ε2_from_800_to_2500_nm": 27}, "ground_state": {"method": "r²SCAN", "program": "dft", "energy_above_hull_meV_per_atom": 38, "magnetic_order": "none"}, "notes_on_the_results": {"notes": ["The free electrons' plasma energy is 3.39 eV (3.9 along a, 3.3 along b and 2.8 along c). The plasmon is given for light polarised along a, where the crystal conducts best. That polarisation's ε₁ first rises through zero at 1.34 eV, but with an ε₂ of 13 that is too damped to count as a plasmon. The lowest zero that is sharp, or has little loss, is the plasmon at 13.80 eV.", "Up to 8 eV, the mean ε₂ of the transitions between bands has a local peak of 12 at 4.0 eV. For light polarised along a, the ε₂ of the transitions between bands is already over 1 at 0.3 eV, the lowest energy that is looked at, so no onset is given. A clear window, in which it stays under 1 just above the plasmon, is looked for only where the plasmon lies under 5 eV.", "At 633 nm, by axis, ε is 4.1 + 16i along a, 3.8 + 10i along b and −2.2 + 15i along c. Depending on the polarisation, it reflects 47% along a, 38% along b and 52% along c, a contrast of 14 points.", "The absorption of a small sphere of it in water has no strong, clear peak between 0.5 and 5 eV, but rises to 57 μm² per μm³ by 5 eV. The sphere's plasmon needs ε₁ near −3.5 and a small ε₂.", "From 1.25 eV to 3.01 eV, ε₁ is negative for one polarisation and positive for another, and that is the widest of several such stretches. But to count as hyperbolic it has to be larger in size than ε₂ in both, and no such range is 0.05 eV wide. Within that stretch it comes nearest at 2.36 eV, where ε is 2.2 + 16i along a, 4.8 + 12i along b and −2.7 + 13i along c."]}, "run_times": {"this_property": ["r²SCAN single point with independent-particle optics (11 atoms, 280 k-points, 168 bands, k·p interpolation between the k-points): 4.4 min on 4 vCPUs (Intel Xeon)."]}}